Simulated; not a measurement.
{"formula": "Sc2MgGa9", "space_group": "P4/mmm", "property": "relaxed structure and formation energy", "method": {"name": "r²SCAN", "program": "dft", "known_error": "On alloys and other crystals with few anions or none in our tests, it missed measured formation enthalpies by 0.05 eV per atom and volumes by 1.5% on average. Its competing phases and elements may have used any of our builds. Put on one zero, their energies agreed within 0.13 meV per atom in nine of ten, but about one magnetic run in fifty ended in another state."}, "notes": ["A learned potential took the relaxation's first steps, and DFT finished it. No distortion of lower symmetry was looked for, except any that an order of spins or orbitals brings, so the crystal may be unstable against one.", "The hull is built from a list of measured and predicted phases of these elements, in the same method. Most of those were relaxed by a learned potential and then loosely by DFT, which in a few left the potential's cell as it was.", "In our tests the cohesive energies of 22 transition metals missed by 0.4 eV per atom on average, and a compound carries its elements' errors in proportion.", "The states at the Fermi level are averaged over about 0.1 eV.", "A label such as Ga1 counts that element's sites, in the structure's order.", "The formation energy is relative to hcp Sc (ferromagnetic in r²SCAN, unlike the real metal; the moments lower that metal by about 40 meV per Sc atom), hcp Mg and α-Ga.", "Our list of phases has no other structure of this formula, so none was compared."], "values": {"formation_energy_eV_per_atom": -0.339, "energy_above_hull_meV_per_atom": 43, "cohesive_energy_eV_per_atom": 3.28, "band_gap_eV": 0.0, "states_at_fermi_level_per_eV_per_atom": 0.41, "unenhanced_sommerfeld_coefficient_mJ_per_K2_per_mol_of_atoms": 0.96, "density_g_per_cm3": 5.99, "volume_Å3_per_atom": 17.14, "magnetic_order": "none", "dimensions_of_bonding": 3, "is_polar": false, "nearest_neighbours_Å": {"Ga–Ga": 2.88, "Sc–Ga": 2.88, "Mg–Ga": 2.89}, "neighbours": {"Sc": "12 Ga (4 at 2.88, 4 at 2.89 and 4 at 2.92 Å) [cuboctahedron]", "Mg": "12 Ga at 2.89 Å [cuboctahedron]", "Ga1": "8 Ga at 2.89 Å and 4 Mg at 2.89 Å [cuboctahedron]", "Ga2": "8 Ga (4 at 2.88 and 4 at 2.89 Å) and 4 Sc at 2.88 Å [cuboctahedron]", "Ga3": "8 Ga (4 at 2.88 and 4 at 2.92 Å) and 4 Sc at 2.89 Å [cuboctahedron]", "Ga4": "2 Mg at 2.89 Å, 8 Ga (6 at 2.89 and 2 at 2.92 Å) and 2 Sc at 2.92 Å [cuboctahedron]"}, "lowest_mixture_of_other_formulas": [{"formula": "ScGa3", "space_group": "Pm-3m", "share_of_atoms": 0.667, "formation_energy_eV_per_atom": -0.513, "structure_is_from": "the Materials Project"}, {"formula": "Mg2Ga5", "space_group": "I4/mmm", "share_of_atoms": 0.292, "formation_energy_eV_per_atom": -0.137, "structure_is_from": "the Materials Project"}, {"formula": "Ga", "share_of_atoms": 0.042}], "energy_above_that_mixture_meV_per_atom": 43}, "structure": {"cell": {"a": 4.088, "c": 12.314}, "sites": [["Sc", "2g", 0, 0, 0.3353], ["Mg", "1a", 0, 0, 0], ["Ga", "1c", 0.5, 0.5, 0], ["Ga", "2e", 0, 0.5, 0.5], ["Ga", "2h", 0.5, 0.5, 0.3354], ["Ga", "4i", 0, 0.5, 0.1657]], "relaxed_in": "r²SCAN", "before_relaxation": {"source": "a calculated one from the Alexandria database", "space_group": "P4/mmm", "cell": {"a": 4.145, "c": 12.414}, "sites": [["Sc", "2g", 0, 0, 0.3366], ["Mg", "1a", 0, 0, 0], ["Ga", "1c", 0.5, 0.5, 0], ["Ga", "2e", 0, 0.5, 0.5], ["Ga", "2h", 0.5, 0.5, 0.3348], ["Ga", "4i", 0, 0.5, 0.1663]]}}, "notes_on_the_results": {"notes": ["The relaxed crystal is itself among the listed phases, one from Alexandria.", "No lower state came from starting with parallel or opposed spins."]}, "run_times": {"relaxation_and_ground_state": ["The learned potential PET-MAD, first guess at the structure, which DFT may not use (12 atoms): 13 s on 4 vCPUs (AMD EPYC).", "r²SCAN single point, 6 runs (12 atoms): from 4 s (144 k-points, light settings) to 10 s (144 k-points, spin-polarised, light settings) on 4 vCPUs (AMD EPYC), summing to 42 s.", "r²SCAN single point, 4 runs (24 atoms, 72 k-points, spin-polarised, light settings): 5 to 10 s each on 16 vCPUs, summing to 34 s.", "r²SCAN relaxation, 2 runs (12 atoms): 5 s (243 k-points, 5 steps) and 8 s (432 k-points, 4 steps) on 16 vCPUs (AMD EPYC).", "r²SCAN single point with band energies (12 atoms, 256 k-points, bands at 130 k-points): 15 s on 16 vCPUs (Intel Xeon).", "Together these used 20 vCPU-minutes."]}}